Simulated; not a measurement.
{"series": "Guests making the same hops into vacancies of amorphous Zr₄₁Si₁₁N₄₈, in which only the guest changes", "guest": "Mo", "host": "amorphous Zr₄₁Si₁₁N₄₈", "what": "One Mo atom on a site of Zr, hopping into a vacancy of that site's element beside it. A real glass needn't diffuse by vacancies, which can close up, above all when it's warm.", "method": "Plane-wave PAW DFT in our DFT code, in neutral cells at the host's own lattice, with a Gaussian smearing of 0.1 eV and no vibrational terms. r²SCAN relaxed the atoms to about 0.025 eV/Å, and ran climbing-image elastic bands to 0.06, at the one k-point (¼, ¼, ¼) and without the program's default test that a top has only one unstable direction. Its energies are single points with a search for lower electronic states, on a shifted 2×2×2 mesh, with a smooth cutoff centred on 510 eV, and are extrapolated to no smearing. PBEsol and RPBE have the same structures, scaled to the host's volume in that functional, with no relaxation or search of their own, so a very low barrier can come out negative. They start from r²SCAN's state, or for a foreign guest from V to Ni afresh, with a moment on it.", "search": "The learned potential PET-MAD-S 1.6 tried 24 random vacancies, each with up to three of its nearest like atoms. 19 stayed open at both ends of a hop with a barrier, and each took its easiest such hop. r²SCAN ran 11 of them for the host's own atom, and these are among those that it confirmed. So they aren't a fair sample of all its sites, and probably favour that atom over a guest. A guest starts from that atom's band. The potential also relaxed three bowed paths for it, and r²SCAN ran the lowest that went another way, if that was about as low. Other neighbours' hops, and the vacancy's way back round the guest, weren't tried.", "definitions": "The substitution energy is that of exchanging a host atom for the guest, with both elements as reservoirs. It and the binding count from any lower state to which the host relaxed once its atom was put back (host_settled_by_eV). A vacancy's formation energy is against its own element too. The binding is positive where the guest makes the vacancy cheaper to form. The barrier is the path's top over its start. The activation over the host's own atom is the guest's barrier, less that atom's on the same hop and less the binding. An element's reference is its crystal, relaxed in each functional: body-centred cubic Mo; hexagonal close-packed Zr. A rate is (kT/h) exp(−barrier/kT), with that prefactor assumed, for a guest that is already at the start. It ignores the hop back, and so is no rate of diffusion. Neighbours lie within 0.45 Å of the sum of the two covalent radii. Charges and volumes are Bader's, and are null where the program warned of unstable basins at or beside the guest, and for Be, whose charges proved erratic. Moments are Hirshfeld's, and in a host that is otherwise no magnet a small one on the cell alone may be an artefact. atoms_near lists those within 3.6 Å of the guest, by their x, y and z from it in Å. band is at the one k-point, and gives each image's distance of the guest from its start in Å, and its energy in eV. Of the other bands, an unfinished one was usually stopped as too high, so its top is no saddle, and one to no well ends under 0.05 eV below its top. band's_warnings are the program's own codes. estimated_change_at_a_relaxed_volume_eV comes from the pressures and the bulk modulus, and isn't included in any value.", "lab_check": "This sort of host hasn't been checked. In metallic glasses, changes between guests in the main method's mean activation over the host's own atom missed those in measured activation energies of diffusion by 105% of their size.", "known_errors": "Sites differ, and one guest's barriers in one host scatter by a median 60% of their mean. A missed path leaves a barrier too high. Twice as many bowed paths from another seed moved 48 barriers by a mean of 0.000 eV (0.0% of their mean size). Going from the one k-point to the mesh moved 1309 barriers of voids and vacancies by a mean of 0.05 eV (5% of their mean size), and a 3×3×3 mesh then moved 16 voids' barriers by a mean of 0.02 eV (1% of their mean size). VASP's r²SCAN, on the same structures, differed from 23 barriers by a mean of 0.005 eV (0.5% of their mean size). The test of a top's order left 13 voids' barriers unchanged, 12 of them in metallic glasses. Three more, in trial cells of nitrides, gave no comparison, as the repeat found a lower start. No larger cell was tried.", "the_host": {"cells": "3 periodic cells with no surface, chosen from four or five for a low energy and no strong Bragg peak, though so small a cell can be partly ordered or demixed. Learned potentials quenched them from the melt (NEP89, under 1 GPa, at about 100 and 500 K/ps; PET-MAD-S 1.6 at about 200 K/ps), with springs to keep hot anions from pairing. The learned PET-MAD-S 1.6 annealed each briefly and kept whichever of 430 or more local disturbances, swaps of unlike atoms among them, lowered it, and r²SCAN relaxed it to about zero stress. Such a glass can still settle further, and a deposited film can be more porous, less pure or crystalline.", "atoms_in_a_cell": {"N": 54, "Si": 12, "Zr": 46}, "in_r²SCAN_without_spin": {"density_g_cm3": 5.44, "one_cell's_rough_bulk_modulus_GPa": 140, "states_at_the_Fermi_level_per_eV_and_atom": 0.15}}, "over_the_hops": {"on_Zr_sites": {"substitution_energy_eV": {"count": 4, "mean": {"r²SCAN": 3.03, "PBEsol": 2.75, "RPBE": 2.72}, "r²SCAN's_range": [2.23, 4.35], "r²SCAN's_standard_error": 0.46, "methods'_agreement_beyond_0.05_eV": {"on_each_member's_sign": {"agree": 4, "disagree": 0}, "on_each_pair's_order": {"agree": 5, "disagree": 0, "too_close_to_tell": 1}}}, "binding_to_the_vacancy_eV": {"count": 3, "mean": {"r²SCAN": -0.07, "PBEsol": 0.01, "RPBE": -0.01}, "r²SCAN's_range": [-0.77, 0.72], "r²SCAN's_standard_error": 0.43, "methods'_agreement_beyond_0.05_eV": {"on_each_member's_sign": {"agree": 3, "disagree": 0}, "on_each_pair's_order": {"agree": 3, "disagree": 0}}}, "barrier_eV": {"count": 4, "mean": {"r²SCAN": 1.76, "PBEsol": 1.81, "RPBE": 1.69}, "r²SCAN's_range": [0.86, 2.27], "r²SCAN's_standard_error": 0.32, "methods'_agreement_beyond_0.05_eV": {"on_each_member's_sign": {"agree": 4, "disagree": 0}, "on_each_pair's_order": {"agree": 5, "disagree": 1}}}, "activation_over_the_host's_own_atom_eV": {"count": 3, "mean": {"r²SCAN": -0.37, "PBEsol": -0.41, "RPBE": -0.34}, "r²SCAN's_range": [-1.38, 0.98], "r²SCAN's_standard_error": 0.7, "methods'_agreement_beyond_0.05_eV": {"on_each_member's_sign": {"agree": 3, "disagree": 0}, "on_each_pair's_order": {"agree": 3, "disagree": 0}}}}}, "hops": [{"hop": 1, "cell": 1, "between_sites_of": "Zr", "barrier_eV": {"r²SCAN": 1.74, "PBEsol": 1.8, "RPBE": 1.77}, "end_over_start_eV": {"r²SCAN": 1.27, "PBEsol": 1.53, "RPBE": 1.35}, "substitution_energy_eV": {"r²SCAN": 2.8, "PBEsol": 2.52, "RPBE": 2.48}, "binding_to_the_vacancy_eV": {"r²SCAN": -0.17, "PBEsol": -0.19, "RPBE": -0.09}, "activation_over_the_host's_own_atom_eV": {"r²SCAN": -0.71, "PBEsol": -0.78, "RPBE": -0.65}, "barrier_of_the_host's_own_atom_eV": {"r²SCAN": 2.61, "PBEsol": 2.78, "RPBE": 2.51}, "vacancy's_formation_energy_with_no_guest_eV": {"r²SCAN": 1.91, "PBEsol": 2.04, "RPBE": 1.53}, "log10_of_the_hop's_rate_per_s": {"100 °C": {"r²SCAN": -10.6, "PBEsol": -11.4, "RPBE": -11.0, "spread": 0.8}, "400 °C": {"r²SCAN": 0.1, "PBEsol": -0.3, "RPBE": -0.1, "spread": 0.4}}, "in_r²SCAN": {"with_no_vacancy": {"distance_from_the_site_Å": 0.2, "neighbours": {"N": {"count": 4, "shortest_Å": 2.01, "mean_Å": 2.17}, "Si": {"count": 1, "shortest_Å": 2.4, "mean_Å": 2.4}, "Zr": {"count": 8, "shortest_Å": 2.86, "mean_Å": 3.29}}, "charge_e": 1.02, "volume_Å³": 15.6, "moment_μB": 0.0}, "at_the_start": {"neighbours": {"N": {"count": 3, "shortest_Å": 1.92, "mean_Å": 1.98}, "Si": {"count": 1, "shortest_Å": 2.43, "mean_Å": 2.43}, "Zr": {"count": 6, "shortest_Å": 2.88, "mean_Å": 3.31}}, "charge_e": 1.21, "volume_Å³": 16.3, "moment_μB": 0.0, "atoms_near": "N 1.58 0.81 -0.73; N -1.45 1.21 0.39; N -0.09 -1.07 1.80; Si -1.27 -1.84 -0.94; Zr -1.06 0.84 2.54; Zr -2.80 0.56 -1.22; N 1.78 -2.54 -0.29; Zr -0.42 -0.44 -3.29; Zr 0.56 -3.12 1.32; Zr 2.91 1.85 0.58"}, "at_the_top": {"neighbours": {"N": {"count": 2, "shortest_Å": 1.92, "mean_Å": 2.01}, "Si": {"count": 2, "shortest_Å": 2.56, "mean_Å": 2.56}, "Zr": {"count": 7, "shortest_Å": 3.03, "mean_Å": 3.41}}, "charge_e": 0.66, "volume_Å³": 19.3, "moment_μB": 0.7, "cell's_moment_μB": 1.0, "moment's_size_in_each_method_μB": {"r²SCAN": 0.7, "PBEsol": 0.0, "RPBE": 0.2}, "atoms_near": "N 1.73 -0.76 -0.29; N -1.48 -0.92 1.18; Si -0.48 1.42 -2.07; Si 0.06 1.15 2.28; N 1.17 1.87 -1.70; Zr 0.73 2.93 0.23; Zr -2.71 -1.59 -0.38; Zr -2.73 0.75 1.70; Zr 3.04 -0.37 1.36"}, "moving_most_across_the_top": "Si, 3.9 Å from the guest", "at_the_end": {"neighbours": {"N": {"count": 3, "shortest_Å": 1.9, "mean_Å": 2.14}, "Si": {"count": 2, "shortest_Å": 2.57, "mean_Å": 2.66}, "Zr": {"count": 6, "shortest_Å": 2.94, "mean_Å": 3.36}}, "charge_e": 0.79, "volume_Å³": 19.3, "moment_μB": 0.4, "cell's_moment_μB": 0.3, "moment's_size_in_each_method_μB": {"r²SCAN": 0.4, "PBEsol": 0.0, "RPBE": 0.0}}, "jump_Å": 2.51, "neighbours_left_behind": 5, "other_atoms_that_moved_over_1_Å": [], "band": [[0.0, 0.0], [0.4, 1.07], [1.2, 1.16], [1.6, -0.03], [1.7, -0.23], [1.6, 0.87], [2.4, 1.74], [2.5, 1.26]], "band's_warnings": ["neb_end_point"], "moved_with_spin": false, "rise_in_the_cell's_pressure_from_start_to_top_GPa": -0.22, "estimated_change_at_a_relaxed_volume_eV": {"barrier": -0.01}}}, {"hop": 2, "cell": 2, "between_sites_of": "Zr", "barrier_eV": {"r²SCAN": 2.27, "PBEsol": 2.33, "RPBE": 1.97}, "end_over_start_eV": {"r²SCAN": 1.81, "PBEsol": 1.89, "RPBE": 1.55}, "substitution_energy_eV": {"r²SCAN": 2.23, "PBEsol": 1.99, "RPBE": 2.01}, "binding_to_the_vacancy_eV": {"r²SCAN": -0.77, "PBEsol": -0.62, "RPBE": -0.67}, "activation_over_the_host's_own_atom_eV": {"r²SCAN": 0.98, "PBEsol": 0.75, "RPBE": 0.86}, "barrier_of_the_host's_own_atom_eV": {"r²SCAN": 2.05, "PBEsol": 2.2, "RPBE": 1.78}, "vacancy's_formation_energy_with_no_guest_eV": {"r²SCAN": 2.21, "PBEsol": 2.77, "RPBE": 2.02}, "log10_of_the_hop's_rate_per_s": {"100 °C": {"r²SCAN": -17.7, "PBEsol": -18.6, "RPBE": -13.7, "spread": 4.9}, "400 °C": {"r²SCAN": -3.8, "PBEsol": -4.3, "RPBE": -1.6, "spread": 2.7}}, "in_r²SCAN": {"with_no_vacancy": {"distance_from_the_site_Å": 0.1, "neighbours": {"N": {"count": 5, "shortest_Å": 2.05, "mean_Å": 2.13}, "Si": {"count": 1, "shortest_Å": 2.95, "mean_Å": 2.95}, "Zr": {"count": 8, "shortest_Å": 2.93, "mean_Å": 3.2}}, "charge_e": 1.46, "volume_Å³": 12.7, "moment_μB": 0.0}, "at_the_start": {"neighbours": {"N": {"count": 5, "shortest_Å": 1.84, "mean_Å": 2.08}, "Si": {"count": 1, "shortest_Å": 2.91, "mean_Å": 2.91}, "Zr": {"count": 7, "shortest_Å": 3.01, "mean_Å": 3.25}}, "charge_e": 1.8, "volume_Å³": 12.0, "moment_μB": 0.0, "atoms_near": "N 0.61 -1.46 -0.94; N 1.65 0.59 1.06; N -0.48 -0.73 1.96; N -1.52 1.52 0.32; N 0.71 1.35 -1.59; Si -2.32 -1.09 -1.39; Zr 2.63 1.30 -0.70; Zr -1.44 1.77 -1.99; Zr 1.60 -1.37 2.22; Zr -1.27 1.15 2.64; Zr 0.95 -0.31 -3.05; N 3.00 -0.36 -1.92"}, "at_the_top": {"neighbours": {"N": {"count": 4, "shortest_Å": 1.78, "mean_Å": 2.04}, "Si": {"count": 1, "shortest_Å": 2.97, "mean_Å": 2.97}, "Zr": {"count": 7, "shortest_Å": 2.97, "mean_Å": 3.31}}, "charge_e": 1.85, "volume_Å³": 13.0, "moment_μB": 0.4, "cell's_moment_μB": 0.1, "moment's_size_in_each_method_μB": {"r²SCAN": 0.4, "PBEsol": 0.0, "RPBE": 0.0}, "atoms_near": "N 0.87 0.64 -1.42; N -0.10 1.34 1.44; N -0.77 -1.67 -0.74; N 1.94 -1.12 0.87; N -0.83 -1.55 2.38; Si -2.02 1.29 -1.75; Zr 0.25 -1.21 -2.70; Zr 2.07 1.18 1.85; Zr 3.09 0.09 -1.08; N 2.14 -1.63 -1.94; Zr -0.66 0.40 3.30; Zr -1.69 -2.85 0.91; Zr -2.76 -1.32 -1.59"}, "moving_most_across_the_top": "the guest", "at_the_end": {"neighbours": {"N": {"count": 5, "shortest_Å": 1.89, "mean_Å": 2.06}, "Zr": {"count": 8, "shortest_Å": 2.95, "mean_Å": 3.32}}, "charge_e": 2.08, "volume_Å³": 11.4, "moment_μB": 0.0}, "jump_Å": 2.73, "neighbours_left_behind": 9, "other_atoms_that_moved_over_1_Å": ["N 1.1"], "band": [[0.0, 0.0], [0.1, 0.37], [0.7, 1.41], [1.2, 2.01], [1.7, 1.75], [2.0, 1.2], [2.2, 1.32], [2.4, 2.31], [2.6, 1.97], [2.7, 1.85]], "moved_with_spin": false, "rise_in_the_cell's_pressure_from_start_to_top_GPa": 0.67, "estimated_change_at_a_relaxed_volume_eV": {"barrier": 0.05}}}, {"hop": 3, "cell": 2, "between_sites_of": "Zr", "no_binding": "The guest's places with and without the vacancy are 1.7 Å apart, so the difference between two sites might count as binding.", "doubts": ["At the start, the guest lies over 1 Å from its place in the hop of the host's own atom."], "barrier_eV": {"r²SCAN": 0.86, "PBEsol": 0.63, "RPBE": 0.98}, "end_over_start_eV": {"PBEsol": -1.25, "RPBE": -0.72}, "substitution_energy_eV": {"r²SCAN": 2.75, "PBEsol": 2.53, "RPBE": 2.48}, "barrier_of_the_host's_own_atom_eV": {"r²SCAN": 0.39, "PBEsol": 0.32, "RPBE": 0.45}, "vacancy's_formation_energy_with_no_guest_eV": {"r²SCAN": 4.47, "PBEsol": 4.95, "RPBE": 3.87}, "log10_of_the_hop's_rate_per_s": {"100 °C": {"r²SCAN": 1.3, "PBEsol": 4.4, "RPBE": -0.4, "spread": 4.8}, "400 °C": {"r²SCAN": 6.7, "PBEsol": 8.4, "RPBE": 5.8, "spread": 2.6}}, "in_r²SCAN": {"with_no_vacancy": {"distance_from_the_site_Å": 0.1, "neighbours": {"N": {"count": 5, "shortest_Å": 2.02, "mean_Å": 2.17}, "Zr": {"count": 9, "shortest_Å": 2.84, "mean_Å": 3.21}}, "charge_e": 1.41, "volume_Å³": 13.8, "moment_μB": 0.0}, "at_the_start": {"neighbours": {"N": {"count": 4, "shortest_Å": 1.81, "mean_Å": 1.97}, "Zr": {"count": 6, "shortest_Å": 2.79, "mean_Å": 3.2}}, "charge_e": 1.57, "volume_Å³": 14.6, "moment_μB": 0.0, "atoms_near": "N 1.58 0.87 0.15; N -1.12 0.61 1.42; N 0.75 -1.87 0.04; N -0.03 -0.62 -2.05; Zr 1.74 -1.12 1.87; Zr -2.01 0.51 -1.96; Zr 2.23 -1.33 -1.51; Zr -0.51 2.40 2.40; Zr -1.40 -0.54 3.18; N -3.25 -0.79 -1.12"}, "at_the_top": {"neighbours": {"N": {"count": 5, "shortest_Å": 1.92, "mean_Å": 2.16}, "Zr": {"count": 7, "shortest_Å": 2.74, "mean_Å": 3.31}}, "charge_e": 1.6, "volume_Å³": 14.7, "moment_μB": 0.6, "cell's_moment_μB": 1.3, "moment's_size_in_each_method_μB": {"r²SCAN": 0.6, "PBEsol": 0.0, "RPBE": 0.2}, "atoms_near": "N -0.55 0.87 1.61; N 1.13 -1.68 0.16; N 0.49 -0.32 -2.03; N 2.20 0.81 0.29; N -2.17 -0.70 -0.70; Zr -1.59 0.68 -2.13; Zr 2.18 -0.65 1.92; Zr 2.57 -0.87 -1.25; Zr -0.89 -0.25 3.39; N -2.17 -1.61 2.27"}, "moving_most_across_the_top": "the guest", "at_the_end": {"neighbours": {"N": {"count": 5, "shortest_Å": 1.96, "mean_Å": 2.11}, "Zr": {"count": 8, "shortest_Å": 2.83, "mean_Å": 3.35}}, "charge_e": 1.84, "volume_Å³": 13.1, "moment_μB": 0.0}, "jump_Å": 1.48, "neighbours_left_behind": 3, "other_atoms_that_moved_over_1_Å": [], "band": [[0.0, 0.0], [0.1, 0.06], [0.2, 0.27], [0.3, 0.62], [0.6, 0.94], [1.0, 0.53], [1.1, -0.06], [1.2, -0.31], [1.3, -0.54], [1.5, -0.92], [1.5, -1.07]], "moved_with_spin": false, "rise_in_the_cell's_pressure_from_start_to_top_GPa": -0.97, "estimated_change_at_a_relaxed_volume_eV": {"barrier": -0.03}}}, {"hop": 4, "cell": 3, "between_sites_of": "Zr", "barrier_eV": {"r²SCAN": 2.18, "PBEsol": 2.48, "RPBE": 2.06}, "end_over_start_eV": {"r²SCAN": 0.72, "PBEsol": 0.79, "RPBE": 0.81}, "substitution_energy_eV": {"r²SCAN": 4.35, "PBEsol": 3.97, "RPBE": 3.92}, "binding_to_the_vacancy_eV": {"r²SCAN": 0.72, "PBEsol": 0.85, "RPBE": 0.73}, "activation_over_the_host's_own_atom_eV": {"r²SCAN": -1.38, "PBEsol": -1.2, "RPBE": -1.25}, "barrier_of_the_host's_own_atom_eV": {"r²SCAN": 2.83, "PBEsol": 2.83, "RPBE": 2.58}, "vacancy's_formation_energy_with_no_guest_eV": {"r²SCAN": 5.22, "PBEsol": 5.4, "RPBE": 4.23}, "log10_of_the_hop's_rate_per_s": {"100 °C": {"r²SCAN": -16.5, "PBEsol": -20.6, "RPBE": -14.9, "spread": 5.7}, "400 °C": {"r²SCAN": -3.2, "PBEsol": -5.4, "RPBE": -2.2, "spread": 3.2}}, "in_r²SCAN": {"with_no_vacancy": {"distance_from_the_site_Å": 0.2, "neighbours": {"N": {"count": 5, "shortest_Å": 1.81, "mean_Å": 2.08}, "Zr": {"count": 7, "shortest_Å": 2.97, "mean_Å": 3.44}}, "charge_e": 1.89, "volume_Å³": 13.3, "moment_μB": 0.0}, "at_the_start": {"neighbours": {"N": {"count": 4, "shortest_Å": 1.79, "mean_Å": 1.88}, "Zr": {"count": 7, "shortest_Å": 3.06, "mean_Å": 3.54}}, "charge_e": 2.2, "volume_Å³": 12.4, "moment_μB": 0.0, "atoms_near": "N 0.48 1.18 1.25; N 1.14 -1.39 0.52; N -1.67 -0.56 0.68; N 0.60 0.80 -1.72; Zr 1.30 -0.41 2.74; N -1.86 -0.90 -2.31; Zr -3.09 -1.13 -0.68; Zr -1.25 1.03 -3.21"}, "at_the_top": {"neighbours": {"N": {"count": 3, "shortest_Å": 1.76, "mean_Å": 1.86}, "Si": {"count": 1, "shortest_Å": 2.95, "mean_Å": 2.95}, "Zr": {"count": 5, "shortest_Å": 3.25, "mean_Å": 3.44}}, "charge_e": 1.76, "volume_Å³": 17.3, "moment_μB": 0.0, "atoms_near": "N 1.75 0.18 -0.08; N -0.28 -1.80 -0.28; N -1.01 1.54 -0.67; Si -2.65 0.90 -0.94; N -1.07 -1.53 2.54; N -3.14 0.44 0.68; Zr -1.40 -2.20 -1.95; N 0.65 1.30 2.96; Zr 0.40 3.25 -0.77; Zr -0.94 -3.13 1.17; Zr 2.87 -1.60 1.18; N -2.92 -0.61 -1.82; Zr 3.22 1.48 0.60"}, "moving_most_across_the_top": "the guest", "at_the_end": {"neighbours": {"N": {"count": 5, "shortest_Å": 1.8, "mean_Å": 2.08}, "Si": {"count": 1, "shortest_Å": 2.95, "mean_Å": 2.95}, "Zr": {"count": 5, "shortest_Å": 3.05, "mean_Å": 3.54}}, "charge_e": 2.24, "volume_Å³": 11.6, "moment_μB": 0.0}, "jump_Å": 2.93, "neighbours_left_behind": 7, "other_atoms_that_moved_over_1_Å": ["N 1.0"], "band": [[0.0, 0.0], [0.1, 0.37], [0.2, 0.93], [1.1, 1.2], [1.2, 1.61], [1.2, 1.62], [1.3, 1.8], [1.8, 2.1], [2.4, 2.23], [3.0, 0.8], [2.9, 0.68]], "moved_with_spin": false, "rise_in_the_cell's_pressure_from_start_to_top_GPa": 0.66, "estimated_change_at_a_relaxed_volume_eV": {"barrier": -0.05}}}], "run_times": ["r²SCAN relaxations and elastic bands in our DFT code, for a hop into a vacancy, 8 runs (111 atoms): 23 to 79 s each on one H200.", "searches for lower electronic states, and single points in r²SCAN, PBEsol and RPBE, in our DFT code, 15 runs (111 to 112 atoms): 25 to 129 s each on one H200.", "a search for paths on the learned potential PET-MAD-S 1.6, 4 runs (111 atoms): 573 to 903 s each on 4 vCPUs (AMD EPYC, Intel Xeon).", "r²SCAN relaxations in our DFT code, of a guest on the host's site, 4 runs (112 atoms): 134 to 208 s each on 8 vCPUs (AMD EPYC).", "r²SCAN relaxation of an element's crystal in our DFT code, 2 runs (1 to 2 atoms): 9 to 12 s each on 8 vCPUs (AMD EPYC).", "PBEsol relaxation of an element's crystal in our DFT code, 2 runs (1 to 2 atoms): 7 to 8 s each on 8 vCPUs (AMD EPYC).", "RPBE relaxation of an element's crystal in our DFT code, 2 runs (1 to 2 atoms): 6 to 9 s each on 8 vCPUs (AMD EPYC)."]}